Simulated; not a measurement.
{"formula": "YRh4ZnIn2", "space_group": "P4/mmm", "property": "electric field gradients and quadrupole couplings", "method": {"name": "r²SCAN", "program": "dft", "known_error": "In our tests on 74 crystals, 83 quadrupole couplings of various elements lay typically 10% from the measured ones, and within 25% four times in five, though small ones can be far off."}, "notes": ["The gradients are for atoms at rest. Vzz is the tensor's principal value of largest size. A coupling is the size of eQVzz/h, for the isotope's tabulated quadrupole moment Q (Stone, IAEA, INDC(NDS)-0833, 2021). A site's number counts its element's sites in the structure's order.", "Spin–orbit coupling is left out, which can move the gradients at and beside In. In our tests it moved some heavy elements' by next to nothing, and Bi's in Bi₂Se₃ by over half."], "caution": "Some of these results are doubtful; see the notes after them.", "values": {"sites": {"Y": {"Vzz_1e21_V_per_m2": 0.8, "asymmetry": 0.0}, "Rh": {"Vzz_1e21_V_per_m2": -2.09, "asymmetry": 0.12}, "Zn": {"Vzz_1e21_V_per_m2": 0.27, "asymmetry": 0.0, "isotope": "67Zn", "quadrupole_coupling_size_MHz": 0.803, "highest_NQR_line_MHz": 0.241}, "In1": {"Vzz_1e21_V_per_m2": -3.47, "asymmetry": 0.0, "Vzz_axis": "along c", "isotope": "115In", "quadrupole_coupling_size_MHz": 64.9, "highest_NQR_line_MHz": 10.8}, "In2": {"Vzz_1e21_V_per_m2": 4.45, "asymmetry": 0.0, "Vzz_axis": "along c", "isotope": "115In", "quadrupole_coupling_size_MHz": 83.2, "highest_NQR_line_MHz": 13.9}}}, "structure": {"cell": {"a": 4.506, "c": 6.458}, "sites": [["Y", "1a", 0, 0, 0], ["Rh", "4i", 0, 0.5, 0.2682], ["Zn", "1d", 0.5, 0.5, 0.5], ["In", "1b", 0, 0, 0.5], ["In", "1c", 0.5, 0.5, 0]], "relaxed_in": "r²SCAN", "starting_structure": "a calculated one from the Open Quantum Materials Database"}, "ground_state": {"method": "r²SCAN", "program": "dft", "energy_above_hull_meV_per_atom": 0, "magnetic_order": "none"}, "notes_on_the_results": {"notes": ["By Löwdin's projections, In1's p orbital along the axis of Vzz holds 0.75 electrons, and the two across it 0.78 each on average; In2's p orbital along the axis of Vzz holds 0.79 electrons, and the two across it 0.77 each on average. These counts move charge from anions to cations, so they compare only between sites with like neighbours, and to about 0.03 electron. In our tests an imbalance of under 0.2 electron followed the gradient poorly.", "At Y, Rh and Zn, a coarser mesh of k-points may change the gradient by up to a quarter, or by 0.04 × 10²¹ V/m² where it is small."]}, "run_times": {"this_property": ["r²SCAN single point with electric field gradients (8 atoms, 2,916 k-points): 18 s on 16 vCPUs (AMD EPYC).", "r²SCAN single point with electric field gradients (8 atoms, 1,372 k-points): 27 s on 4 vCPUs (AMD EPYC).", "r²SCAN single point (8 atoms, 640 k-points): 19 s on 4 vCPUs (AMD EPYC).", "Together these used 7.9 vCPU-minutes."]}}